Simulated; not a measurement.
{"formula": "Ag2F5", "space_group": "P-1", "property": "core-level shift in X-ray photoemission", "of": {"line": "F 1s", "reference": "LiF, in space group 225"}, "method": {"name": "r²SCAN without spin–orbit coupling, with a core electron taken out of one atom in a supercell of 112 atoms, and the valence electrons relaxed (ΔSCF). Our own script subtracts the reference crystal's result", "program": "VASP 6.6.1, with our DFT code and pydefect 0.10.1 for a charged supercell's images", "known_error": "We have set no line of F against a measurement. Counted from the valence band's top, O's line in four ionic oxides came out 1.1 to 1.4 eV too high in our tests, and any such error in the reference's line makes this shift too low, unless this crystal shares it."}, "notes": ["The spins were started in the crystal's ferrimagnetic order. The reference, LiF, is calculated with no moments allowed, so any shift includes what the moments themselves do.", "The hole leaves the supercell charged. The screening part includes a correction of +0.33 eV for its periodic images, with the electrons' permittivity of 3.7 to 6.2 that our DFT code gives in PBEsol+U.", "Counted from the valence band's top, as the known error's measurements of such crystals are too, a shift tells as much of that top as of the atom's charge. Counted from the Fermi level, as most spectra are, the line would lie higher by up to that top's real distance from the conduction band. The top is r²SCAN's, whose error differs between kinds of state, so a small shift between two crystals with unlike tops may be the functional's.", "The reference is counted from its valence band's top, so the shift is higher than it would be from its Fermi level, by up to its gap. The reference's hole is corrected for its periodic images, and that is subtracted with it.", "The sites of F are numbered as the structure lists them, and a value without a site is the mean over its atoms.", "A positive shift is a higher binding energy than the reference's. The initial-state part is from the level's depth in the ground state, and the screening part is positive where the hole is screened less well than in the reference. Satellites, vibrations and surfaces are left out.", "The level's depth is from the crystal's own cell, and the screening part from two runs of the supercell with the same settings, with the hole and without. There the hole's atom is a species of its own, and the others may have softer PAW files.", "The reference was calculated at its measured structure.", "The remaining notes are on the crystal's structure and ground state.", "r²SCAN can choose the wrong magnetic order, or give one to a crystal that really has none."], "caution": "The crystal's structure or ground state is in some doubt; see the notes after the results.", "values": {"binding_energy_shift_eV": -0.12, "initial_state_part_eV": 2.68, "screening_part_eV": -2.8, "binding_energy_shift_by_site_eV": {"F1": -0.34, "F2": -0.05, "F3": -0.15, "F4": 0.14, "F5": -0.18, "F6": -0.17, "F7": 0.01, "F8": 0.2, "F9": -0.13, "F10": -0.52}, "initial_state_part_by_site_eV": {"F1": 2.36, "F2": 2.88, "F3": 2.59, "F4": 2.91, "F5": 2.55, "F6": 2.69, "F7": 2.78, "F8": 2.98, "F9": 2.7, "F10": 2.38}, "screening_part_by_site_eV": {"F1": -2.7, "F2": -2.93, "F3": -2.74, "F4": -2.77, "F5": -2.73, "F6": -2.86, "F7": -2.77, "F8": -2.78, "F9": -2.83, "F10": -2.9}, "counted_from": "the valence band's top", "reference_counted_from": "the valence band's top"}, "structure": {"cell": {"a": 4.923, "b": 7.373, "c": 11.178, "alpha": 88.72, "beta": 90.75, "gamma": 105.72}, "sites": [["Ag", "1a", 0, 0, 0], ["Ag", "1b", 0, 0, 0.5], ["Ag", "1c", 0, 0.5, 0], ["Ag", "1g", 0, 0.5, 0.5], ["Ag", "2i", 0.455, 0.2876, 0.2672], ["Ag", "2i", 0.4561, 0.7786, 0.2517], ["F", "2i", 0.0151, 0.6594, 0.6355], ["F", "2i", 0.069, 0.7766, 0.9234], ["F", "2i", 0.1164, 0.6256, 0.1599], ["F", "2i", 0.1639, 0.7304, 0.4079], ["F", "2i", 0.2103, 0.0551, 0.6595], ["F", "2i", 0.3092, 0.1677, 0.9133], ["F", "2i", 0.3439, 0.0497, 0.1845], ["F", "2i", 0.3878, 0.1457, 0.4191], ["F", "2i", 0.4414, 0.4749, 0.6483], ["F", "2i", 0.47, 0.5724, 0.8803]], "relaxed_in": "r²SCAN", "starting_structure": "a measured one from the Crystallography Open Database"}, "ground_state": {"method": "r²SCAN", "program": "our DFT code", "energy_above_hull_meV_per_atom": 0, "magnetic_order": "ferrimagnetic"}, "notes_on_the_results": {"notes": ["Only the shift is given, since we have no measured line of the reference to set a scale.", "In r²SCAN, whose gaps are usually too narrow, the hole at F1, F4, F5, F7, F8 and F10 pulls an empty level down to the valence band, and 0.1 electrons fall into it. That makes the energy less sure than usual. If a real hole does so too, its line has satellites, and this is the energy of its best screened part.", "The remaining notes are on the crystal's structure and ground state.", "Its opposed Ag moments are equal, as in an antiferromagnet, and it counts as ferrimagnetic only because no symmetry relates their sites.", "Against the structure on which the magnetic orders were first compared, the lowest one's relaxation strains the crystal by up to 1.1% and shifts atoms by up to 0.15 Å.", "Without a U, the gap in r²SCAN of a compound with moments on an open d shell can be several times too narrow."]}, "run_times": {"this_property": ["Our DFT code, PBEsol+U DFPT permittivity and Born charges with their ground state (28 atoms, 96 k-points, further k-points of its own for the field's response, spin-polarised): 4.9 min on 16 vCPUs (AMD EPYC).", "pydefect, image-charge correction, 2 runs: 1 to 2 s each on 4 vCPUs.", "Our DFT code, r²SCAN DFPT permittivity and Born charges with their ground state (2 atoms, 8×8×8 k-mesh, further k-points of its own for the field's response): 19 s on 4 vCPUs (Intel Xeon).", "Its runs, timed or not, include those on its reference."]}}